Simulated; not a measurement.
{"formula": "Na4ScPu3S8", "space_group": "R-3m", "property": "relaxed structure and formation energy", "method": {"name": "r²SCAN", "program": "dft", "known_error": "On compounds of Pa to Cm in our tests, with or without rVV10, it missed over 50 measured formation enthalpies by 0.07 to 0.08 eV per atom and 147 volumes by 2.2% on average."}, "notes": ["A learned potential took the relaxation's first steps, and DFT finished it. No distortion of lower symmetry was looked for, except any that an order of spins or orbitals brings, so the crystal may be unstable against one.", "The values with spin–orbit coupling rest on a further run, with no atom moved and the spins started along c. All the others leave it out. With Pa to Cm we haven't tested the coupling's effect on the formation energy against measurement, and it can differ much between functionals and between programs.", "The hull is built from a list of measured and predicted phases of these elements, in the same method. Most of those were relaxed by a learned potential and then loosely by DFT, which in a few left the potential's cell as it was.", "In our tests the cohesive energies of 22 transition metals missed by 0.4 eV per atom on average, and a compound carries its elements' errors in proportion.", "In our tests the cohesive energies of Th to Cm missed by up to 1 eV per atom.", "The density takes Pu's mass number as 244.", "A label such as Na1 counts that element's sites, in the structure's order.", "The formation energy is relative to bcc Na, hcp Sc (ferromagnetic in r²SCAN, unlike the real metal; the moments lower that metal by about 40 meV per Sc atom), distorted δ-Pu (not its usual form, antiferromagnetic in r²SCAN, unlike the real metal) and orthorhombic S₈.", "Our list of phases has no other structure of this formula, so none was compared.", "A partly filled 5f shell has several states in r²SCAN, and a calculation can end in one that is up to 0.1 eV per atom above the lowest, with another gap and another ranking of the magnetic orders.", "The moments on plutonium are the spins alone, without the orbital moment, which opposes the spin and is usually as large or larger. The real moments on plutonium, and their order, may be quite different, or they may vanish. With five 5f electrons plutonium's real moment is about 1 μB at most, and with six it is zero, so a larger spin here doesn't mean a larger real moment.", "Plutonium has no stable isotope, so this crystal is radioactive.", "Whether the band gap is direct is left open, since the calculated cell is nearly 4 copies of a smaller one, whose bands it folds together. r²SCAN puts the filled 5f levels of plutonium too high and the empty ones too low, so the real gap may be much wider than r²SCAN's.", "With spin–orbit coupling a gap in r²SCAN is usually too narrow, so it needn't be nearer the real one than the gap without.", "r²SCAN can choose the wrong magnetic order, or give one to a crystal that really has none."], "caution": "Some of these results are doubtful; see the notes after them.", "structure": {"cell": {"a": 8.014, "c": 19.763}, "sites": [["Na", "3a", 0, 0, 0], ["Na", "9e", 0.5, 0, 0], ["Sc", "3b", 0, 0, 0.5], ["Pu", "9d", 0.5, 0, 0.5], ["S", "6c", 0, 0, 0.245], ["S", "18h", 0.1587, 0.8413, 0.5748]], "relaxed_in": "r²SCAN", "before_relaxation": {"source": "a calculated one from the Alexandria database", "space_group": "R-3m", "cell": {"a": 7.955, "c": 19.857}, "sites": [["Na", "3a", 0, 0, 0], ["Na", "9e", 0.5, 0, 0], ["Sc", "3b", 0, 0, 0.5], ["Pu", "9d", 0.5, 0, 0.5], ["S", "6c", 0, 0, 0.2422], ["S", "18h", 0.1605, 0.8395, 0.5741]]}}, "values": {"formation_energy_eV_per_atom": -1.949, "energy_above_hull_meV_per_atom": 9, "cohesive_energy_eV_per_atom": 4.55, "band_gap_eV": 0.7, "density_g_per_cm3": 5.1, "volume_Å3_per_atom": 22.9, "magnetic_order": "ferromagnetic", "kind_of_order_is_decided_in_this_method": false, "net_moment_μB_per_formula_unit": 15.0, "formation_energy_with_spin_orbit_eV_per_atom": -1.937, "band_gap_with_spin_orbit_eV": 0.59, "dimensions_of_bonding": 3, "is_polar": false, "nearest_neighbours_Å": {"Sc–S": 2.65, "Pu–S": 2.78, "Na–S": 2.9}, "neighbours": {"Na1": "6 S at 3.03 Å [NaS₆ octahedron]", "Na2": "6 S at 2.90 Å [NaS₆ octahedron, angles 82 to 98°]", "Sc": "6 S at 2.65 Å [ScS₆ octahedron]", "Pu": "6 S (2 at 2.78 and 4 at 2.79 Å) [PuS₆ octahedron, angles 83 to 97°]", "S1": "3 Pu at 2.78 Å and 3 Na at 2.90 Å", "S2": "1 Sc at 2.65 Å, 2 Pu at 2.79 Å and 3 Na (2 at 2.90 and 1 at 3.03 Å)"}, "lowest_mixture_of_other_formulas": [{"formula": "NaPuS2", "space_group": "R-3m", "share_of_atoms": 0.75, "formation_energy_eV_per_atom": -1.938, "structure_is_by_analogy": true}, {"formula": "NaScS2", "space_group": "R-3m", "share_of_atoms": 0.25, "formation_energy_eV_per_atom": -2.018, "structure_is_from": "the Materials Project"}], "energy_above_that_mixture_meV_per_atom": 9}, "notes_on_the_results": {"notes": ["Through its 6 S, Na1 shares edges with 6 Na and 6 Pu, and corners with 6 Sc. Through its 6 S, Na2 shares edges with 6 Na, 2 Sc and 4 Pu, and corners with 6 Pu. Through its 6 S, Sc shares edges with 6 Na and 6 Pu, and corners with 6 Na. Through its 6 S, Pu shares edges with 6 Na, 2 Sc and 4 Pu, and corners with 6 Na.", "The magnetic order is undecided, since the lowest states are too close to rank with confidence.", "Spin–orbit coupling changes the gap by at most a third, and on average narrows the direct gaps by under a third of the least one, so the bands are taken not to be inverted by it."]}, "run_times": {"relaxation_and_ground_state": ["The learned potential PET-OMat, first guess at the structure, which DFT may not use (16 atoms): 11 s on 4 vCPUs (Intel Xeon).", "r²SCAN single point, 5 runs (16 atoms, spin-polarised): from 24 s to 75 s (both of those: 3×3×3 k-mesh, light settings) on 4 vCPUs (Intel Xeon), summing to 3.5 min.", "r²SCAN single point, 9 runs (spin-polarised): from 12 s (32 atoms, 25 k-points, light settings) to 95 s (64 atoms, 16 k-points, light settings) on 16 vCPUs, summing to 6.7 min.", "r²SCAN relaxation (16 atoms, 4×4×4 k-mesh, spin-polarised, 6 steps): 61 s on 16 vCPUs (Intel Xeon).", "r²SCAN single point with band energies, 2 runs (16 atoms, 128 k-points, spin-polarised): 28 s (bands at 36 k-points) and 38 s (bands at 61 k-points) on 16 vCPUs (Intel Xeon).", "r²SCAN single point with band energies (16 atoms, 3×3×3 k-mesh, bands at 13 k-points, spin-polarised): 55 s on 4 vCPUs (Intel Xeon).", "r²SCAN+SOC single point with band energies, 2 runs (16 atoms, 3×3×3 k-mesh): 2.4 min (bands at 13 k-points) and 6.7 min (with a search for the band edges over many further k-points) on 16 vCPUs (Intel Xeon).", "Together these used 5.1 vCPU-hours."]}}